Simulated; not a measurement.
{"formula": "PtCrO4", "space_group": "I4_1md", "property": "relaxed structure and formation energy", "method": {"name": "r²SCAN", "program": "our DFT code", "known_error": "On oxides and halides in our tests, it missed measured formation enthalpies by 0.07 eV per atom and volumes by 1% on average. Its competing phases and elements may have used one too. Put on one zero, their energies agreed within 0.13 meV per atom in nine of ten, but about one magnetic run in fifty ended in another state."}, "notes": ["A learned potential took the relaxation's first steps, and DFT finished it. No distortion of lower symmetry was looked for, except any that an order of spins or orbitals brings, so the crystal may be unstable against one.", "The values with spin–orbit coupling rest on a further run, with no atom moved and the spins started along c. All the others leave it out. In our tests on six compounds, our DFT code and VASP differed by 0.01 eV per atom on average in the coupling's effect on the formation energy.", "The hull is built from a list of measured and predicted phases of these elements, in the same method. Most of those were relaxed by a learned potential and then loosely by DFT, which in a few left the potential's cell as it was.", "In our tests the cohesive energies of 22 transition metals missed by 0.4 eV per atom on average, and a compound carries its elements' errors in proportion.", "The states at the Fermi level are averaged over about 0.1 eV.", "A label such as O1 counts that element's sites, in the structure's order.", "The formation energy is relative to fcc Pt, antiferromagnetic bcc Cr and O₂ molecules.", "Our list of phases has no other structure of this formula, so none was compared.", "Without a U, r²SCAN can turn an insulating oxide or halide with moments into a metal.", "r²SCAN can give a metal moments that are too large, or that the real one lacks, and can choose the wrong order."], "values": {"formation_energy_eV_per_atom": -1.409, "energy_above_hull_meV_per_atom": 0, "cohesive_energy_eV_per_atom": 4.83, "band_gap_eV": 0.0, "states_at_fermi_level_per_eV_per_atom": 0.31, "unenhanced_sommerfeld_coefficient_mJ_per_K2_per_mol_of_atoms": 0.73, "density_g_per_cm3": 8.46, "volume_Å3_per_atom": 10.18, "magnetic_order": "ferromagnetic", "kind_of_order_is_decided_in_this_method": true, "net_moment_μB_per_formula_unit": 2.0, "formation_energy_with_spin_orbit_eV_per_atom": -1.424, "band_gap_with_spin_orbit_eV": 0.0, "states_at_fermi_level_with_spin_orbit_per_eV_per_atom": 0.32, "dimensions_of_bonding": 3, "is_polar": true, "nearest_neighbours_Å": {"Cr–O": 1.91, "Pt–O": 1.96}, "neighbours": {"Pt": "6 O (2 at 1.96 and 4 at 1.99 Å) [PtO₆ octahedron, angles 75 to 104°]", "Cr": "6 O (2 at 1.91, 2 at 1.92 and 2 at 1.93 Å) [CrO₆ octahedron, angles 77 to 101°]", "O1": "2 Cr at 1.91 and 1.92 Å and 1 Pt at 1.99 Å", "O2": "1 Cr at 1.93 Å and 2 Pt at 1.96 and 1.99 Å"}, "shortest_distances_of_other_pairs_Å": {"Pt–Cr": 3.0, "Pt–Pt": 3.51, "Cr–Cr": 3.51}, "lowest_mixture_of_other_formulas": [{"formula": "CrO2", "space_group": "P4_2/mnm", "share_of_atoms": 0.5, "formation_energy_eV_per_atom": -2.185, "structure_is_from": "the Materials Project"}, {"formula": "PtO2", "space_group": "Pnnm", "share_of_atoms": 0.5, "formation_energy_eV_per_atom": -0.625, "structure_is_from": "the Materials Project"}], "energy_above_that_mixture_meV_per_atom": -3}, "structure": {"cell": {"a": 6.335, "c": 6.086}, "sites": [["Pt", "4a", 0, 0, 0], ["Cr", "4a", 0, 0, 0.4927], ["O", "8b", 0, 0.3031, 0.5043], ["O", "8b", 0, 0.3096, 0.99]], "relaxed_in": "r²SCAN", "before_relaxation": {"source": "a calculated one, made by putting other elements into a structure from the Materials Project or the Crystallography Open Database and relaxing it with the learned potential PET-OMat", "space_group": "I4_1md", "cell": {"a": 6.435, "c": 6.193}, "sites": [["Pt", "4a", 0, 0, 0], ["Cr", "4a", 0, 0, 0.4896], ["O", "8b", 0, 0.3045, 0.4985], ["O", "8b", 0, 0.3076, 0.9925]]}}, "notes_on_the_results": {"notes": ["Through its 6 O, Pt shares edges with 2 Cr, and corners with 4 Pt (Pt–O–Pt 126°) and 4 Cr. Through its 6 O, Cr shares edges with 2 Pt, and corners with 4 Pt and 4 Cr (Cr–O–Cr 133°).", "The relaxed crystal is itself among the listed phases, one from OQMD."]}, "run_times": {"relaxation_and_ground_state": ["Our DFT code, r²SCAN single point, 16 runs: from 6 s (12 atoms, 72 k-points, spin-polarised) to 12 min (24 atoms, 384 k-points, spin-polarised) on 4 vCPUs, summing to 19 min.", "Our DFT code, r²SCAN single point, 8 runs (spin-polarised): from 8 s (12 atoms, 9×9×9 k-mesh) to 89 s (48 atoms, 192 k-points) on 16 vCPUs (AMD EPYC), summing to 3.7 min.", "Our DFT code, r²SCAN single point (24 atoms, 108 k-points, spin-polarised, light settings): 3 s on one H100 GPU.", "Our DFT code, r²SCAN relaxation, 3 runs (spin-polarised, 6 steps): from 10 s (12 atoms, 7×7×7 k-mesh) to 83 s (48 atoms, 72 k-points) on 16 vCPUs (AMD EPYC), summing to 2.1 min.", "Our DFT code, r²SCAN relaxation (24 atoms, 144 k-points, spin-polarised, 6 steps): 5 s on one H100 GPU.", "Our DFT code, r²SCAN single point with band energies, 3 runs (12 atoms, 768 k-points, spin-polarised): from 31 s (bands at 10 k-points) to 79 s (bands at 163 k-points) on 4 vCPUs (Intel Xeon 6975P-C), summing to 2.6 min.", "Our DFT code, r²SCAN single point with density of states (12 atoms, 192 k-points, 1,536-point k-mesh for the density of states, spin-polarised): 36 s on 4 vCPUs (Intel Xeon 6975P-C).", "Our DFT code, r²SCAN+SOC single point with density of states (12 atoms, 192 k-points, 1,536-point k-mesh for the density of states): 10 s on one H100 GPU.", "Together these used 3.0 vCPU-hours and 18 s of an H100."]}}